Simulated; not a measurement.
{"formula": "CaMg2AsP", "space_group": "P3m1", "property": "Raman spectrum", "method": {"name": "harmonic modes at Γ, from force constants, Born charges and Raman tensors by perturbation theory in r²SCAN, with Placzek's formula for a powder's areas at 532 nm and 300 K, off resonance", "program": "The DFT code, with our own scripts for the modes, their symmetries and their areas", "known_error": "In our tests on 40 insulators, half of 110 measured Raman lines were met within 1.4%, and nine in ten within 7%; the line of largest area was the one that is measured strongest in 8 of 10 crystals (whose spectra we took from memory), and no efficiency was set against a measured one."}, "notes": ["Strongest means of largest area. Widths aren't calculated, and a narrow line may stand taller.", "Only a few kinds of bond are examined in naming a mode's motion, so it may also stretch others.", "Stability away from Γ wasn't calculated.", "The remaining notes are on the crystal's structure and ground state.", "The gap in r²SCAN is typically 20 to 30% too narrow, by our tests."], "caution": "Some of these results are doubtful; see the notes after them.", "structure": {"cell": {"a": 4.288, "c": 7.034}, "sites": [["Ca", "1a", 0, 0, 0], ["Mg", "1b", "1/3", "2/3", 0.3573], ["Mg", "1c", "2/3", "1/3", 0.626], ["As", "1b", "1/3", "2/3", 0.7464], ["P", "1c", "2/3", "1/3", 0.2509]], "relaxed_in": "r²SCAN", "starting_structure": "a calculated one from the Open Quantum Materials Database"}, "values": {"lines_allowed_by_symmetry": 8, "strongest_line_cm-1": 138, "strongest_line_percent_of_area": 33, "strongest_line_efficiency_1e-9_per_cm_per_sr": 380, "total_efficiency_1e-9_per_cm_per_sr": 1100, "lines": [{"frequency_cm-1": 138, "symmetry": "E", "area_percent_of_strongest": 100, "kinetic_energy_and_motion": "As 43%, P 22%, Mg 20%"}, {"frequency_cm-1": 163, "symmetry": "E", "area_percent_of_strongest": 12, "kinetic_energy_and_motion": "Ca 65%, P 18%, Mg 17%"}, {"frequency_cm-1": 180, "symmetry": "A1", "area_percent_of_strongest": 28, "kinetic_energy_and_motion": "As 52%, Ca 39%"}, {"frequency_cm-1": 238, "symmetry": "A1", "area_percent_of_strongest": 91, "kinetic_energy_and_motion": "P 62%, Ca 24%"}, {"frequency_cm-1": 258, "symmetry": "A1", "area_percent_of_strongest": 65, "kinetic_energy_and_motion": "Mg 98%; stretches Mg–As"}, {"frequency_cm-1": 283, "symmetry": "E", "area_percent_of_strongest": "<1", "kinetic_energy_and_motion": "Mg 77%, As 18%; stretches Mg–As"}, {"frequency_cm-1": 300, "symmetry": "A1", "area_percent_of_strongest": "<1", "kinetic_energy_and_motion": "Mg 63%, P 22%; stretches Mg–P"}, {"frequency_cm-1": 312, "symmetry": "E", "area_percent_of_strongest": 2, "kinetic_energy_and_motion": "Mg 60%, P 40%; stretches Mg–P"}], "optical_modes_by_where_symmetry_allows_them": {"Raman and infrared": "4A1 + 4E"}, "mean_electronic_permittivity": 7.34}, "ground_state": {"method": "r²SCAN", "program": "dft", "energy_above_hull_meV_per_atom": 4, "magnetic_order": "none"}, "notes_on_the_results": {"notes": ["The line at 238 cm⁻¹ is 91% as strong as the strongest, so a small error could make them change places.", "For the three strongest lines, the sites with at least 15% of the kinetic energy are: As (43%) and P (22%) in the E line at 138 cm⁻¹; P (62%) and Ca (24%) in the A1 line at 238 cm⁻¹; Mg1 (59%) and Mg2 (39%) in the A1 line at 258 cm⁻¹. An element's sites are numbered in the structure's order.", "With a least direct gap of only 2.70 eV in r²SCAN, the Raman strengths are rough, and in our test a gap of 1.2 eV gave ZnO the wrong strongest line. They grow fast as a gap narrows, so any error in the gap shows in them, and a laser of 2.33 eV that is near the real gap, or above it, gives other strengths, by resonance.", "Polar modes are given at their transverse frequencies, with only the Raman area that is scattered within about 15 cm⁻¹ of those. Their longitudinal and oblique waves scatter at other frequencies, up to 363 cm⁻¹, and are left out of the lines, the total and the shares."]}, "run_times": {"this_property": ["r²SCAN DFPT Γ-point phonons, permittivity and Born charges with their ground state (5 atoms, 196 k-points, further k-points of its own for the field's response): 16 s on 16 vCPUs (AMD EPYC).", "r²SCAN DFPT Raman tensors and χ⁽²⁾ with their ground state (5 atoms, 144 k-points, 486-point k-mesh for the density and further k-points of its own for the field's response): 2.4 min on 16 vCPUs (Intel Xeon).", "Together these used 42 vCPU-minutes."]}}